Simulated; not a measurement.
{"formula": "Ca3Ag3Ga", "space_group": "C2/m", "property": "relaxed structure and formation energy", "method": {"name": "r²SCAN", "program": "dft", "known_error": "On alloys and other crystals with few anions or none in our tests, it missed measured formation enthalpies by 0.05 eV per atom and volumes by 1.5% on average. Its competing phases and elements may have used any of our builds. Put on one zero, their energies agreed within 0.13 meV per atom in nine of ten, but about one magnetic run in fifty ended in another state."}, "notes": ["A learned potential took the relaxation's first steps, and DFT finished it. No distortion of lower symmetry was looked for, except any that an order of spins or orbitals brings, so the crystal may be unstable against one.", "The hull is built from a list of measured and predicted phases of these elements, in the same method. Most of those were relaxed by a learned potential and then loosely by DFT, which in a few left the potential's cell as it was.", "In our tests the cohesive energies of 22 transition metals missed by 0.4 eV per atom on average, and a compound carries its elements' errors in proportion.", "The states at the Fermi level are averaged over about 0.1 eV.", "A label such as Ca1 counts that element's sites, in the structure's order.", "The formation energy is relative to fcc Ca, fcc Ag and α-Ga.", "Our list of phases has no other structure of this formula, so none was compared."], "structure": {"cell": {"a": 11.064, "b": 4.411, "c": 15.29, "beta": 109.5}, "sites": [["Ca", "4i", 0.0331, 0, 0.3883], ["Ca", "4i", 0.1054, 0, 0.9214], ["Ca", "4i", 0.2493, 0, 0.2347], ["Ag", "4i", 0.3612, 0, 0.4585], ["Ag", "4i", 0.3909, 0, 0.9216], ["Ag", "4i", 0.4607, 0, 0.7625], ["Ga", "4i", 0.2569, 0, 0.6051]], "relaxed_in": "r²SCAN", "before_relaxation": {"source": "a calculated one from the Alexandria database", "space_group": "C2/m", "cell": {"a": 11.229, "b": 4.379, "c": 15.368, "beta": 108.87}, "sites": [["Ca", "4i", 0.0274, 0, 0.3859], ["Ca", "4i", 0.106, 0, 0.9219], ["Ca", "4i", 0.2447, 0, 0.2329], ["Ag", "4i", 0.3627, 0, 0.4585], ["Ag", "4i", 0.3889, 0, 0.9223], ["Ag", "4i", 0.468, 0, 0.7642], ["Ga", "4i", 0.2632, 0, 0.6064]]}}, "values": {"formation_energy_eV_per_atom": -0.335, "energy_above_hull_meV_per_atom": 40, "cohesive_energy_eV_per_atom": 2.86, "band_gap_eV": 0.0, "states_at_fermi_level_per_eV_per_atom": 0.6, "unenhanced_sommerfeld_coefficient_mJ_per_K2_per_mol_of_atoms": 1.42, "density_g_per_cm3": 4.85, "volume_Å3_per_atom": 25.12, "magnetic_order": "none", "dimensions_of_bonding": 3, "is_polar": false, "nearest_neighbours_Å": {"Ag–Ga": 2.58, "Ag–Ag": 2.78, "Ca–Ag": 3.14}, "neighbours": {"Ca1": "7 Ag at 3.14 to 3.42 Å, 4 Ga (2 at 3.18, 1 at 3.24 and 1 at 3.41 Å) and 4 Ca (1 at 3.72, 1 at 3.87 and 2 at 3.91 Å)", "Ca2": "7 Ag at 3.16 to 3.28 Å and 6 Ca at 3.85 to 3.97 Å", "Ca3": "6 Ag at 3.19 to 3.24 Å, 2 Ga at 3.31 Å and 6 Ca at 3.85 to 3.96 Å", "Ag1": "3 Ga (2 at 2.58 and 1 at 2.84 Å), 1 Ag at 2.91 Å and 6 Ca at 3.14 to 3.42 Å", "Ag2": "2 Ag at 2.78 and 2.79 Å (110° apart) and 7 Ca (1 at 3.16, 4 at 3.24 and 2 at 3.25 Å)", "Ag3": "1 Ga at 2.69 Å, 1 Ag at 2.79 Å (Ga–Ag–Ag 113°) and 7 Ca (1 at 3.19, 4 at 3.21 and 2 at 3.28 Å)", "Ga": "4 Ag (2 at 2.58, 1 at 2.69 and 1 at 2.84 Å) and 6 Ca at 3.18 to 3.41 Å"}, "shortest_distances_of_other_pairs_Å": {"Ga–Ga": 3.86}, "lowest_mixture_of_other_formulas": [{"formula": "CaAg", "space_group": "Pnma", "share_of_atoms": 0.571, "formation_energy_eV_per_atom": -0.308, "structure_is_by_analogy": true}, {"formula": "CaAgGa", "space_group": "Imm2", "share_of_atoms": 0.429, "formation_energy_eV_per_atom": -0.464, "structure_is_by_analogy": true}], "energy_above_that_mixture_meV_per_atom": 40}, "notes_on_the_results": {"notes": ["The CaAg in the mixture lies 2 meV per atom below a measured form, which is in space group Cmcm (COD 1509163).", "The relaxed crystal is itself among the listed phases, one from Alexandria.", "No lower state came from starting with parallel spins."]}, "run_times": {"relaxation_and_ground_state": ["The learned potential PET-MAD, first guess at the structure, which DFT may not use (14 atoms): 19 s on 4 vCPUs (AMD EPYC).", "r²SCAN single point (14 atoms, 36 k-points, spin-polarised): 29 s on 4 vCPUs (AMD EPYC).", "r²SCAN single point, 4 runs (14 atoms): from 9 s (120 k-points, light settings) to 22 s (288 k-points) on 16 vCPUs (AMD EPYC), summing to 65 s.", "r²SCAN relaxation (14 atoms, 120 k-points, 4 steps): 19 s on 16 vCPUs (AMD EPYC).", "r²SCAN single point with band energies (14 atoms, 144 k-points, bands at 215 k-points): 36 s on 16 vCPUs (AMD EPYC).", "Together these used 35 vCPU-minutes."]}}